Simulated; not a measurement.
{"formula": "Li2ScGaCl6", "space_group": "R3", "property": "band gap", "method": {"name": "HSE06, without phonons or spin–orbit coupling, but for the values that name the coupling", "program": "dft", "known_error": "In our tests on 31 oxides and halides of Zn, Cd, Ga, In, Ge, Sn or Sb, HSE06's gap was nearly always narrower than the measured one, by 0.55 eV on average."}, "notes": ["HSE06's band edges were sought on its k-mesh, at points where the ground state's bands lie at or near their edges, and where its own levels pointed to a narrower gap. So a place that symmetry doesn't fix is usually taken from those bands, and is only rough.", "Coordinates of k are in the reciprocal axes of the conventional cell."], "values": {"band_gap_eV": 3.9, "gap_type": "indirect", "valence_top_at": "zone-boundary point k = (0, 0, 1.5)", "conduction_bottom_at": "near k = (0.56, −0.13, 0.27)", "least_direct_gap_eV": 4.02, "least_direct_gap_at": "near k = (0, 0, 1.3)", "band_gap_with_spin_orbit_eV": 3.89}, "structure": {"cell": {"a": 6.598, "c": 18.259}, "sites": [["Li", "3a", 0, 0, 0], ["Li", "3a", 0, 0, 0.485], ["Sc", "3a", 0, 0, 0.6803], ["Ga", "3a", 0, 0, 0.2003], ["Cl", "9b", 0.0103, 0.3398, 0.4169], ["Cl", "9b", 0.0148, 0.6095, 0.26]], "relaxed_in": "r²SCAN", "starting_structure": "a calculated one from the Alexandria database"}, "ground_state": {"method": "r²SCAN", "program": "dft", "energy_above_hull_meV_per_atom": 68, "band_gap_eV": 3.02, "magnetic_order": "none"}, "notes_on_the_results": {"notes": ["The gap with spin–orbit coupling is HSE06's, less the 0.01 eV that the coupling takes from the gap in r²SCAN on this structure."]}, "run_times": {"this_property": ["HSE06 single point with band energies (10 atoms, 25 k-points, bands at 6 k-points): 20 s on 16 vCPUs (Intel Xeon).", "r²SCAN+SOC single point with band energies (10 atoms, 50 k-points, with a search for the band edges over many further k-points): 33 s on 16 vCPUs (Intel Xeon).", "Together these used 14 vCPU-minutes.", "Of these, the runs added for a study of the band edges with spin–orbit coupling (methods run: r²SCAN+SOC) used 8.8 vCPU-minutes.", "A calculation may also rest on runs that weren't added for it."]}}